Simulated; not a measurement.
{"formula": "CsCr2Cl6", "space_group": "P-31m", "property": "band gap", "method": {"name": "HSE06, without phonons or spin–orbit coupling", "program": "dft", "known_error": "In our tests on 44 magnetic insulators of 3d metals, HSE06 missed the measured gap, mostly an edge of absorption, by 0.7 eV on average, and was usually too wide."}, "notes": ["HSE06 can hold up moments and open a false gap in a compound that is really a metal, as many with one d electron or a mixed valence are.", "Coordinates of k are in the reciprocal axes of the conventional cell.", "The remaining notes are on the crystal's structure and ground state.", "r²SCAN+U+rVV10 can choose the wrong magnetic order, or give one to a crystal that really has none."], "caution": "The crystal's structure or ground state is in some doubt; see the notes after the results.", "values": {"band_gap_eV": 0.55, "gap_type": "direct", "valence_top_at": "L", "conduction_bottom_at": "L", "least_direct_gap_eV": 0.55, "sizes_of_the_largest_moments_within_atomic_spheres_μB": {"Cr": 3.16}}, "structure": {"cell": {"a": 6.302, "c": 7.761}, "sites": [["Cs", "1a", 0, 0, 0], ["Cr", "2d", "1/3", "2/3", 0.5], ["Cl", "6k", 0.368, 0, 0.3235]], "relaxed_in": "r²SCAN+U+rVV10 (U = 1 eV on Cr)", "starting_structure": "a calculated one from the Alexandria database"}, "ground_state": {"method": "r²SCAN+U+rVV10", "program": "dft", "energy_above_hull_meV_per_atom": 62, "band_gap_eV": 0.16, "magnetic_order": "ferromagnetic", "kind_of_order_is_decided_in_this_method": false}, "notes_on_the_results": {"notes": ["Both edges belong to the majority spin.", "The conduction bands are as low at a point near k = (0.42, −0.18, 0.48), to within 0.01 eV.", "The remaining notes are on the crystal's structure and ground state.", "The magnetic order is undecided, since the lowest states are too close to rank with confidence.", "In its magnetic order, a distortion strains the crystal by up to 1.4% and shifts atoms by up to 0.08 Å, which is averaged out in the structure that is given."]}, "run_times": {"this_property": ["HSE06 single point with band energies, 3 runs (9 atoms, 36 k-points, spin-polarised): from 28 s (bands at 9 k-points) to 36 s (bands at 5 k-points) on 16 vCPUs (AMD EPYC), summing to 95 s.", "PBEsol+U single point, 2 runs (9 atoms, 12 k-points, spin-polarised): 3 to 4 s each on 4 vCPUs (AMD EPYC).", "PBEsol+U search for the lowest filling of the orbitals (9 atoms, 12 k-points, spin-polarised, light settings): 14 s on 4 vCPUs (AMD EPYC).", "Together these used 27 vCPU-minutes."]}}